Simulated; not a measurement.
{"formula": "Sc3ZrC2S2", "space_group": "P3m1", "property": "electric field gradients and quadrupole couplings", "method": {"name": "r²SCAN", "program": "dft", "known_error": "In our tests on 74 crystals, 83 quadrupole couplings of various elements lay typically 10% from the measured ones, and within 25% four times in five, though small ones can be far off."}, "notes": ["The gradients are for atoms at rest. Vzz is the tensor's principal value of largest size. A coupling is the size of eQVzz/h, for the isotope's tabulated quadrupole moment Q (Stone, IAEA, INDC(NDS)-0833, 2021). A site's number counts its element's sites in the structure's order."], "caution": "Some of these results are doubtful; see the notes after them.", "structure": {"cell": {"a": 3.441, "c": 11.989}, "sites": [["Sc", "1a", 0, 0, 0], ["Sc", "1a", 0, 0, 0.2911], ["Sc", "1b", "1/3", "2/3", 0.493], ["Zr", "1b", "1/3", "2/3", 0.7932], ["C", "1c", "2/3", "1/3", 0.3944], ["C", "1c", "2/3", "1/3", 0.893], ["S", "1a", 0, 0, 0.6448], ["S", "1b", "1/3", "2/3", 0.1442]], "relaxed_in": "r²SCAN", "starting_structure": "a calculated one from the Open Quantum Materials Database"}, "values": {"sites": {"Sc1": {"Vzz_1e21_V_per_m2": -0.27, "asymmetry": 0.0, "Vzz_axis": "along c", "isotope": "45Sc", "quadrupole_coupling_size_MHz": 1.44, "highest_NQR_line_MHz": 0.309}, "Sc2": {"Vzz_1e21_V_per_m2": 0.0}, "Sc3": {"Vzz_1e21_V_per_m2": 0.89, "asymmetry": 0.0, "Vzz_axis": "along c", "isotope": "45Sc", "quadrupole_coupling_size_MHz": 4.71, "highest_NQR_line_MHz": 1.01}, "Zr": {"Vzz_1e21_V_per_m2": 0.21, "asymmetry": 0.0, "isotope": "91Zr", "quadrupole_coupling_size_MHz": 0.904, "highest_NQR_line_MHz": 0.271}, "C1": {"Vzz_1e21_V_per_m2": 0.44, "asymmetry": 0.0}, "C2": {"Vzz_1e21_V_per_m2": 0.41, "asymmetry": 0.0}, "S1": {"Vzz_1e21_V_per_m2": 1.78, "asymmetry": 0.0, "isotope": "33S", "quadrupole_coupling_size_MHz": 2.99, "highest_NQR_line_MHz": 1.49}, "S2": {"Vzz_1e21_V_per_m2": 2.25, "asymmetry": 0.0, "isotope": "33S", "quadrupole_coupling_size_MHz": 3.77, "highest_NQR_line_MHz": 1.89}}}, "ground_state": {"method": "r²SCAN", "program": "dft", "energy_above_hull_meV_per_atom": 37, "magnetic_order": "none"}, "notes_on_the_results": {"notes": ["At Sc2, Vzz is under 0.005 in size, and is counted as zero.", "At Zr, C1, C2, S1 and S2, a coarser mesh of k-points may change the gradient by up to a quarter, or by 0.04 × 10²¹ V/m² where it is small."]}, "run_times": {"this_property": ["r²SCAN single point with electric field gradients, 2 runs (8 atoms): 12 s (1,800 k-points) and 24 s (3,888 k-points) on 16 vCPUs (AMD EPYC)."]}}